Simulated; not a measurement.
{"series": "Binding of C₃H₂O₄²⁻, to give Co(II) with n × malonate, at a net charge of +2 − 2n", "what_changes": "the number of ligands, n", "about": "These values are gathered from the members' own records, and the series may have further members that aren't given here. A pair of members is compared in the methods that have both. The methods disagree on it if two put it in opposite orders, each by more than any stated margin, and it's otherwise too close to tell if one is within that margin. Signs are counted likewise. A percentage is null where the mean size is within the margin. Agreement between methods doesn't show that they're right.", "quantities": [{"quantity": "log₁₀ K of binding, with 12 outer waters", "methods_and_checks": ["Single points in def2-TZVPD and SMD water, with any CCSD(T) in a local approximation (DLPNO) and near its basis limit, on B3LYP-D4's structures and vibrations of the lowest forms that a learned potential proposed, at 25 °C. Any CCSD(T) has ωB97M-V's outer waters. All methods share their arrangements, which scatter by about 6 kJ/mol a solute, so small differences between members may be chance. Against 553 binding constants that were measured, or follow from measured constants, ωB97M-V's values with 12 outer waters were 2.5 powers of ten off on average (50% of their mean size), with a mean error of +1.8. The other methods' average misses were: PBE0-D3(BJ) 3.3, r²SCAN-D4 2.9, CCSD(T) 2.5 (on 131). Between like-charged cases that differ only in the ion or the ligand, the 2741 changes were off by 67% of their measured mean size, and 92% of the 1754 of a power of ten or more had the right sign. Within one oxidation state, the 2708 changes were off by 67% of their measured mean size, and 92% of the 1736 of a power of ten or more had the right sign. The check of ωB97M-V, whose marks were 2 powers of ten, 50% and 85%, was missed."], "members": [{"member": "n = 1", "note": "[Co(H₂O)₆]²⁺ + C₃H₂O₄²⁻ ⇌ [Co(C₃H₂O₄)(H₂O)₄] + 2 H₂O.", "ωB97M-V": 5.0, "PBE0-D3(BJ)": 6.7, "r²SCAN-D4": 6.3}, {"member": "n = 2", "note": "[Co(C₃H₂O₄)(H₂O)₄] + C₃H₂O₄²⁻ ⇌ [Co(C₃H₂O₄)₂(H₂O)₂]²⁻ + 2 H₂O.", "ωB97M-V": 3.8, "PBE0-D3(BJ)": 4.3, "r²SCAN-D4": 4.0}], "agreement": {"margin": 0.5, "all methods": {"on_each_member's_sign": {"agree": 2, "disagree": 0}, "on_each_pair's_order": {"agree": 1, "disagree": 0}}, "PBE0-D3(BJ) against ωB97M-V": {"on_each_member's_sign": {"agree": 2, "disagree": 0}, "on_each_pair's_order": {"agree": 1, "disagree": 0}, "mean_difference": 1.1, "mean_absolute_difference_as_percent_of_the_mean_size": 25.0, "mean_absolute_difference_in_changes_between_members_as_percent_of_their_mean_size": 100.0}, "r²SCAN-D4 against ωB97M-V": {"on_each_member's_sign": {"agree": 2, "disagree": 0}, "on_each_pair's_order": {"agree": 1, "disagree": 0}, "mean_difference": 0.75, "mean_absolute_difference_as_percent_of_the_mean_size": 17.0, "mean_absolute_difference_in_changes_between_members_as_percent_of_their_mean_size": 91.7}}}, {"quantity": "log₁₀ K of binding, with no outer waters", "methods_and_checks": ["Single points in def2-TZVPD and SMD water, with any CCSD(T) in a local approximation (DLPNO) and near its basis limit, on B3LYP-D4's structures and vibrations of the lowest forms that a learned potential proposed, at 25 °C. Each species' form was chosen by ωB97M-V, allowing for outer waters, and so needn't be its lowest without them, or in another method. Against 553 binding constants that were measured, or follow from measured constants, ωB97M-V's values with no outer waters were 9.3 powers of ten off on average (185% of their mean size), with a mean error of +9.3. The other methods' average misses were: PBE0-D3(BJ) 10.0, r²SCAN-D4 10.1, LC-ωPBE-D3(BJ) 10.4, CCSD(T) 9.1 (on 188). Between like-charged cases that differ only in the ion or the ligand, the 2741 changes were off by 121% of their measured mean size, and 93% of the 1754 of a power of ten or more had the right sign. Within one oxidation state, the 2708 changes were off by 120% of their measured mean size, and 93% of the 1736 of a power of ten or more had the right sign. The check of ωB97M-V, whose marks were 2 powers of ten, 50% and 85%, was missed."], "members": [{"member": "n = 1", "note": "[Co(H₂O)₆]²⁺ + C₃H₂O₄²⁻ ⇌ [Co(C₃H₂O₄)(H₂O)₄] + 2 H₂O.", "ωB97M-V": 12.8, "PBE0-D3(BJ)": 13.0, "r²SCAN-D4": 13.6, "LC-ωPBE-D3(BJ)": 13.2}, {"member": "n = 2", "note": "[Co(C₃H₂O₄)(H₂O)₄] + C₃H₂O₄²⁻ ⇌ [Co(C₃H₂O₄)₂(H₂O)₂]²⁻ + 2 H₂O.", "ωB97M-V": 10.3, "PBE0-D3(BJ)": 10.0, "r²SCAN-D4": 10.6, "LC-ωPBE-D3(BJ)": 10.5}], "agreement": {"margin": 0.5, "all methods": {"on_each_member's_sign": {"agree": 2, "disagree": 0}, "on_each_pair's_order": {"agree": 1, "disagree": 0}}, "PBE0-D3(BJ) against ωB97M-V": {"on_each_member's_sign": {"agree": 2, "disagree": 0}, "on_each_pair's_order": {"agree": 1, "disagree": 0}, "mean_difference": -0.05, "mean_absolute_difference_as_percent_of_the_mean_size": 2.2, "mean_absolute_difference_in_changes_between_members_as_percent_of_their_mean_size": 20.0}, "r²SCAN-D4 against ωB97M-V": {"on_each_member's_sign": {"agree": 2, "disagree": 0}, "on_each_pair's_order": {"agree": 1, "disagree": 0}, "mean_difference": 0.55, "mean_absolute_difference_as_percent_of_the_mean_size": 4.8, "mean_absolute_difference_in_changes_between_members_as_percent_of_their_mean_size": 20.0}, "LC-ωPBE-D3(BJ) against ωB97M-V": {"on_each_member's_sign": {"agree": 2, "disagree": 0}, "on_each_pair's_order": {"agree": 1, "disagree": 0}, "mean_difference": 0.3, "mean_absolute_difference_as_percent_of_the_mean_size": 2.6, "mean_absolute_difference_in_changes_between_members_as_percent_of_their_mean_size": 8.0}}}, {"quantity": "the product's shortest bond from the centre to that ligand, in Å", "methods_and_checks": ["B3LYP-D4 in C-PCM water, with no outer waters. Each species' form was chosen by ωB97M-V, allowing for outer waters, and so needn't be its lowest without them, or in another method."], "members": [{"member": "n = 1", "note": "In [Co(C₃H₂O₄)(H₂O)₄].", "B3LYP-D4": 2.044}, {"member": "n = 2", "note": "In [Co(C₃H₂O₄)₂(H₂O)₂]²⁻.", "B3LYP-D4": 2.069}]}]}